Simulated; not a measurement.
{"formula": "RbLaMnS3", "space_group": "Cmcm", "property": "effective masses", "method": {"name": "r²SCAN+rVV10 without spin–orbit coupling or phonons, as the bare bands' conductivity masses, averaged over each edge's carriers at 300 K", "program": "The DFT code and BoltzTraP2 26.3.1", "known_error": "We have no test on magnets, whose masses depend strongly on the functional."}, "notes": ["A carrier's mass is the harmonic mean over directions.", "The distance to the next band is the least at one k-point, among the states within 0.1 eV of the edge.", "The masses are averaged over magnetic domains.", "The moments are held in their order, which a real crystal may have lost at 300 K. Another order, even of nearly the same energy, can halve or double a heavy mass.", "The remaining notes are on the crystal's structure and ground state.", "Without a U, the gap in r²SCAN+rVV10 of a compound with moments on an open d shell can be several times too narrow.", "r²SCAN+rVV10 can choose the wrong magnetic order, or give one to a crystal that really has none."], "structure": {"cell": {"a": 4.212, "b": 14.254, "c": 11.254}, "sites": [["Rb", "4c", 0, 0.2585, 0.25], ["La", "4a", 0, 0, 0], ["Mn", "4c", 0, 0.5368, 0.25], ["S", "4c", 0, 0.9455, 0.25], ["S", "8f", 0, 0.375, 0.5731]], "relaxed_in": "r²SCAN+rVV10", "starting_structure": "a calculated one from the Alexandria database"}, "values": {"electron_mass_mₑ": 2.5, "electron_masses_by_direction_mₑ": {"along c": 1.2, "along a": 3.3, "along b": 22}, "electron_density_of_states_mass_mₑ": 3.1, "effective_density_of_conduction_states_at_300_K_per_cm3": 1.4e+20, "distance_to_the_next_conduction_band_of_its_spin_eV": 0.16, "hole_mass_mₑ": 3.0, "hole_masses_by_direction_mₑ": {"along a": 2.1, "along b": 3.4, "along c": 4.1}, "hole_density_of_states_mass_mₑ": 3.1, "effective_density_of_valence_states_at_300_K_per_cm3": 1.4e+20, "distance_to_the_next_valence_band_of_its_spin_eV": 0.0}, "ground_state": {"method": "r²SCAN+rVV10", "program": "dft", "energy_above_hull_meV_per_atom": 45, "magnetic_order": "antiferromagnetic"}, "notes_on_the_results": {"notes": ["The magnetic cell is twice as large as the crystal's primitive cell. That folds the bands, so the next band can be the same one, brought from another wavevector."]}, "run_times": {"this_property": ["r²SCAN+rVV10 single point with band energies, 5 runs (24 atoms, 60 k-points, spin-polarised): from 22 s (bands at 32 k-points) to 3.6 min (bands at 320 k-points) on 16 vCPUs, summing to 11 min.", "BoltzTraP2, band interpolation and Boltzmann transport (24 atoms, 14 bands, 464 irreducible k-points): 4 s on 4 vCPUs (AMD EPYC).", "Together these used 3.0 vCPU-hours."]}}